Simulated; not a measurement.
{"property": "core-level binding energies and their shifts (XPS)", "surface": "Mo(110), with half a layer of O in threefold hollows (2×1)", "species": "BuOH (butanol), adsorbed whole. Its O is bonded to 2 Mo of the surface.", "structure_from": "r²SCAN+rVV10 in our DFT code relaxed it, after a search with a learned potential. It's the lowest structure found in which the adsorbate stays whole, and its reactions, which may lead lower, weren't searched for. In that functional it lies at -1.26 eV from the clean slab and the free adsorbate.", "series": ["Core levels after adsorption of water and the alcohols, ROH, on Mo(110), with half a layer of O in threefold hollows (2×1), changing the group R", "Core levels after adsorption of butyl compounds, BuX, on Mo(110), with half a layer of O in threefold hollows (2×1), changing the head group X", "Core levels after adsorption of BuOH on metals with adsorbed O, changing the metal, with its usual cover of O", "Core levels after adsorption of BuOH on the metals, nitrides and oxides that meet in selective deposition, changing the surface"], "slab": "The slab was cut from the bulk crystal, with 4 atomic layers. The lowest 2 are held at the bulk's places. Here its cell has 64 Mo, 9 O, 4 C and 10 H in all, on 1.12 nm², which makes 0.89 of the added species per nm². The pattern of O is borrowed from W(110).", "definition": "A binding energy is the energy that takes one electron out of that atom's core shell, with the other electrons relaxed and the nuclei held, as in the main line of an X-ray photoelectron spectrum (XPS). It counts from the Fermi level. For a shift from a gas, the clean face's work function is added. A shift is this line less the other, so that a positive one is a higher binding energy. Its initial-state part is the change in the depth of the shell's Kohn–Sham level without a hole, and its final-state part is the rest, which is negative where the hole is better screened. Satellites, multiplets and vibrations are left out.", "method": "Plane-wave PAW DFT in VASP 6.6.1, in r²SCAN, RPBE and PBEsol, all on that one structure, with a cutoff of 450 eV, real-space projectors, Gaussian smearing of 0.15 eV, a Γ-centred 3×3 mesh, and the Coulomb kernel cut off across the vacuum. The PAW files are Mo_sv, O, C and H. Each energy is the difference of two self-consistent total energies, with and without the hole (ΔSCF). The hole is spherical and has no spin, and the rest of the core is frozen. The runs have no spin. The electron goes to the Fermi level. Our own classical correction, for a charge and its mirror image with the calculated dipole, takes out the repulsion of the hole's periodic images. Charges are Bader's, from critic2, and count the hole's own. They're only a rough guide to a shift, since a hole makes its atom's basin swell, and the border between two atoms of one element moves easily. So a species' gain of Bader electrons overstates what the hole draws from the slab, most of all where its atom is bonded to the surface. A bond here is a distance within about 0.4 Å of the sum of two covalent radii.", "scale": "The calculation gives only differences, so each functional is made to match one measured line of each element, which no shift depends on: O 1s at 539.9 eV in H2O gas (as given by Ozaki et al., 2016); C 1s at 290.84 eV in CH4 gas (as given by Wang and Chong, 2025); Mo 3d5/2 at 227.9 eV from the Fermi level in molybdenum (as given by the X-Ray Data Booklet).", "known_errors": "Our lab check was on faces of metals, clean and with atoms or small molecules. r²SCAN missed 19 measured shifts of the substrate's own top atoms by 0.07 eV on average, or 20% of their mean size (RPBE by 0.06 eV and PBEsol by 0.06 eV), and by 0.1 at most, and had the right sign in 15 of the 15 of 0.2 eV or more. It missed 34 binding energies by 0.20 eV on average, or 0.05% (RPBE by 0.26 eV and PBEsol by 0.27 eV), and by 0.7 at most. In a change of those from one species or surface to another it missed by 0.29 eV, or 23% of the changes' mean size. That met our own marks. It had no case like this one, with such a species on this sort of substrate, so these values' errors may be larger. On the molecules by which we chose the PAW files, r²SCAN's shifts differed on average from those of all-electron PySCF, whose whole core relaxes, by 0.03 eV for O (2%; 8 molecules; 0.05 eV in the final-state part alone), 0.05 eV for C (1%; 10 molecules; 0.03 eV in the final-state part alone) and 0.17 eV for Mo (3%; 4 molecules; 0.04 eV in the final-state part alone). In tests on Al, Cu or Ru, a line moved by 0.02 eV on average and 0.07 at most with the holes twice as far apart, at the same coverage (6 holes, in PBEsol); by 0.01 eV on average and 0.02 at most with a finer k-mesh (6 holes, in PBEsol); by 0.04 eV on average and 0.14 at most with a cutoff of 600 eV and exact projectors (6 holes, in r²SCAN). At the top of a tall species the holes' distance moved one by 0.11 eV. No thicker slab of a metal was tested. No shift of a surface species from a free molecule was checked against measurements, and such a one also has the error of the face's vacuum level. The lines are for this coverage, and include the field of the species in the other cells. In three PBEsol tests outside metals, a quarter of the coverage moved a line by 0.14 to 0.37 eV, or 14 to 27% of the species' change to the vacuum level. A line also depends on its structure: bonds 0.02 Å shorter moved one molecule's Hf 4f by 0.22 eV.", "substrate": {"about": "Its own lines are of a hole in a supercell of 64 atoms of the bulk crystal, at the slab's calculated lattice. The scales' crystals have lattices of their own, so even a pure metal's line can differ a little from the one that sets its scale.", "binding_energy_eV": {"Mo 3d5/2": {"r²SCAN": 227.9, "RPBE": 227.9, "PBEsol": 227.9}}, "clean_face's_work_function_eV": {"r²SCAN": 5.09, "RPBE": 4.9, "PBEsol": 5.16}, "work_function_with_the_species_in_r²SCAN_eV": 4.15}, "lines": [{"line": "O 1s", "atom": "O1", "which_is": "O in BuOH, bonded to H and C, and to 2 Mo of the surface", "atoms_like_it_with_itself": 1, "bond_lengths_ang": {"H": [0.97], "C": [1.48], "surface Mo": [2.36, 2.47]}, "height_over_the_clean_face's_outermost_heavy_atom_ang": 0.9, "binding_energy_eV": {"r²SCAN": 533.64, "RPBE": 533.59, "PBEsol": 533.63}, "shifts": [{"from": "free BuOH's O bonded to H and C", "eV": {"r²SCAN": 0.09, "RPBE": -0.11, "PBEsol": 0.08}, "initial-state_part_in_r²SCAN_eV": 3.21, "final-state_part_in_r²SCAN_eV": -3.12}], "in_r²SCAN": {"bader_charge_without_and_with_the_hole_e": [-1.23, -0.83], "species'_gain_of_bader_electrons_with_the_hole": 0.35, "correction_for_the_hole's_images_already_included_eV": -0.04}}, {"line": "C 1s", "atom": "C2", "which_is": "C in BuOH, bonded to 2 H, O and C", "atoms_like_it_with_itself": 1, "bond_lengths_ang": {"H": [1.09, 1.09], "O": [1.48], "C": [1.51]}, "height_over_the_clean_face's_outermost_heavy_atom_ang": 2.1, "binding_energy_eV": {"r²SCAN": 286.61, "RPBE": 286.53, "PBEsol": 286.48}, "shifts": [{"from": "free BuOH's C bonded to 2 H, O and C", "eV": {"r²SCAN": -0.39, "RPBE": -0.56, "PBEsol": -0.46}, "initial-state_part_in_r²SCAN_eV": 1.77, "final-state_part_in_r²SCAN_eV": -2.16}], "in_r²SCAN": {"bader_charge_without_and_with_the_hole_e": [0.35, -0.67], "species'_gain_of_bader_electrons_with_the_hole": 0.39, "correction_for_the_hole's_images_already_included_eV": -0.1}}, {"line": "C 1s", "atom": "C3", "which_is": "C in BuOH, bonded to 2 H and 2 C", "atoms_like_it_with_itself": 2, "bond_lengths_ang": {"H": [1.09, 1.1], "C": [1.52, 1.52]}, "height_over_the_clean_face's_outermost_heavy_atom_ang": 3.0, "doubt": "With a hole in every cell the work function is under 2 eV, so the species probably draws too many electrons. In one such test, putting the holes twice as far apart cut those by 30%, and the line by 0.11 eV.", "binding_energy_eV": {"r²SCAN": 285.11, "RPBE": 285.28, "PBEsol": 285.12}, "shifts": [{"from": "free BuOH's C bonded to 2 H and 2 C (the mean of 2 such atoms, at 290.44 eV in r²SCAN, which lie from 290.39 to 290.48)", "eV": {"r²SCAN": -0.23, "RPBE": -0.22, "PBEsol": -0.23}, "initial-state_part_in_r²SCAN_eV": 1.21, "final-state_part_in_r²SCAN_eV": -1.44}], "in_r²SCAN": {"bader_charge_without_and_with_the_hole_e": [0.06, -1.08], "species'_gain_of_bader_electrons_with_the_hole": 0.2, "range_of_the_like_atoms'_initial-state_shifts_from_this_one_eV": [0.0, 0.26], "correction_for_the_hole's_images_already_included_eV": -0.34}}, {"line": "C 1s", "atom": "C4", "which_is": "C in BuOH, bonded to 3 H and C", "atoms_like_it_with_itself": 1, "bond_lengths_ang": {"H": [1.09, 1.09, 1.09], "C": [1.52]}, "height_over_the_clean_face's_outermost_heavy_atom_ang": 3.3, "doubt": "With a hole in every cell the work function is under 2 eV, so the species probably draws too many electrons. In one such test, putting the holes twice as far apart cut those by 30%, and the line by 0.11 eV.", "binding_energy_eV": {"r²SCAN": 285.04, "RPBE": 285.22, "PBEsol": 285.05}, "shifts": [{"from": "free BuOH's C bonded to 3 H and C", "eV": {"r²SCAN": -0.3, "RPBE": -0.28, "PBEsol": -0.25}, "initial-state_part_in_r²SCAN_eV": 0.95, "final-state_part_in_r²SCAN_eV": -1.25}], "in_r²SCAN": {"bader_charge_without_and_with_the_hole_e": [0.03, -1.12], "species'_gain_of_bader_electrons_with_the_hole": 0.21, "correction_for_the_hole's_images_already_included_eV": -0.38}}, {"line": "Mo 3d5/2", "atom": "Mo5", "which_is": "surface Mo bonded to O and 10 Mo, and to O of the species", "atoms_like_it_with_itself": 1, "bond_lengths_ang": {"O": [2.05], "Mo": "2.59 to 3.19", "species O": [2.36]}, "height_over_the_clean_face's_outermost_heavy_atom_ang": -1.1, "binding_energy_eV": {"r²SCAN": 228.2, "RPBE": 228.14, "PBEsol": 228.15}, "shifts": [{"from": "the substrate's own line", "eV": {"r²SCAN": 0.3, "RPBE": 0.25, "PBEsol": 0.25}, "initial-state_part_in_r²SCAN_eV": 0.44, "final-state_part_in_r²SCAN_eV": -0.14}], "in_r²SCAN": {"bader_charge_without_and_with_the_hole_e": [0.52, 0.09], "correction_for_the_hole's_images_already_included_eV": 0.0}}, {"line": "Mo 3d5/2", "atom": "Mo6", "which_is": "surface Mo bonded to 2 O and 10 Mo, and to O of the species", "atoms_like_it_with_itself": 1, "bond_lengths_ang": {"O": [2.04, 2.08], "Mo": "2.59 to 3.17", "species O": [2.47]}, "height_over_the_clean_face's_outermost_heavy_atom_ang": -1.1, "binding_energy_eV": {"r²SCAN": 228.35, "RPBE": 228.3, "PBEsol": 228.3}, "shifts": [{"from": "the substrate's own line", "eV": {"r²SCAN": 0.46, "RPBE": 0.4, "PBEsol": 0.41}, "initial-state_part_in_r²SCAN_eV": 0.53, "final-state_part_in_r²SCAN_eV": -0.07}], "in_r²SCAN": {"bader_charge_without_and_with_the_hole_e": [0.69, 0.24], "correction_for_the_hole's_images_already_included_eV": 0.0}}], "agreement_of_the_functionals": {"shifts_whose_sign_they_agree_on": 5, "shifts_whose_sign_they_disagree_on": 0, "other_shifts_within_0.1_eV_of_zero_in_one_or_more": 1, "their_mean_span": "0.09 eV, or 31% of the shifts' mean size"}, "clean_face's_top_atoms'_binding_energies_in_r²SCAN_eV": ["O bonded to 3 Mo, 0.0 Å deep: 530.12", "Mo bonded to 2 O and 10 Mo, 1.1 Å deep: 228.29", "Mo bonded to O and 10 Mo, 1.2 Å deep: 228.05", "Mo bonded to 14 Mo, 3.4 Å deep: 228.01"], "structure": {"about": "In Å, with z along the outward normal. The atoms with lines are numbered, and the rest of the species and the slab's nearest atoms follow.", "cell_ang": [[10.891, 0.0, 0.0], [-3.63, 10.268, 0.0], [0.0, 0.0, 22.0]], "atoms": ["O1 0.00 0.00 0.00", "C2 0.26 0.92 1.12", "C3 -2.09 0.70 2.09", "C4 -3.37 1.46 2.40", "Mo5 1.18 -0.02 -2.04", "Mo6 -1.41 -0.03 -2.03", "C -1.00 1.62 1.57", "H -3.74 1.96 1.50", "H -4.16 0.80 2.76", "H -3.20 2.23 3.16", "H -2.31 -0.07 1.34", "H -1.73 0.17 2.98", "H -1.39 2.23 0.75", "H -0.70 2.33 2.36", "H 1.01 1.62 0.74", "H 0.71 0.32 1.91", "H -0.37 -0.83 0.33", "O -2.87 0.88 -0.94", "O 2.63 0.89 -0.90", "O -1.93 -1.71 -0.91", "O 1.69 3.43 -0.94", "Mo 2.08 -2.52 -2.12", "Mo -2.34 2.51 -2.07", "Mo 0.35 -1.30 -4.31", "Mo -0.54 1.25 -4.31", "Mo 2.19 1.26 -4.26", "Mo -2.36 -1.32 -4.27", "Mo -0.53 -2.65 -2.08", "Mo 0.27 2.65 -2.16", "Mo 4.02 -0.07 -2.05", "O -3.77 3.44 -0.93", "Mo -4.27 0.04 -2.13", "O 3.50 -1.70 -0.93", "Mo -3.36 -2.51 -2.12", "Mo -3.25 1.25 -4.27", "Mo 3.11 2.49 -2.06", "Mo 3.08 -1.30 -4.26"]}, "run_times": ["the ground state of a slab in VASP, in PBEsol and then RPBE and then r²SCAN (87 atoms): 3,860 s on 16 vCPUs (AMD EPYC).", "a core hole of a slab in VASP, in PBEsol and then RPBE and then r²SCAN, 6 runs (87 atoms): 1,846 to 4,248 s each on 16 vCPUs (AMD EPYC, Intel Xeon)."]}